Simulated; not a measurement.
{"formula": "Bi7Nb3O18", "space_group": "P1", "property": "point defect", "of": {"defect": "interstitial O"}, "method": {"name": "r²SCAN supercell at one k-point, searched from several starting structures in PBEsol, relaxed in VASP, given its energies by single points in our DFT code, corrected for its size, and set against HSE06's band edges", "program": "VASP 6.6.1 for the supercells' structures, with our DFT code for their energies, our DFT code for the band edges and the permittivity, and pydefect 0.10.1 for the correction", "known_error": "This sort of defect wasn't checked systematically, but donors' levels deeper than 0.1 eV were 0.4 eV from measured ones on average, and anion vacancies' 0.6 eV; formation energies were 0.5 eV off for Schottky and Frenkel pairs, nearly all in halides, and a like calculation of neutral oxygen vacancies was 0.8 eV off. All those tests but the oxygen vacancies' had VASP's energies for the supercells, and not our DFT code's. The cells weren't relaxed again in our DFT code, which would usually change the energies only slightly."}, "notes": ["Charges from +2 to −2 were calculated, in a supercell of 112 atoms whose images lie 10.1 Å apart. There, at one mean-value k-point, away from Γ, VASP relaxed 16 defect structures with PBEsol, and then, with r²SCAN, the best at each charge that the defect held. A relaxation stops, often at its first step in the second functional, once it is predicted to gain under 4 meV more in the first or 8 meV in the second, and that gain is counted. One that runs out of steps may have up to 50 meV left. The size correction (after Kumagai and Oba) uses a static permittivity of 44 to 188 by axis."], "caution": "Some of these results are doubtful; see the notes after them.", "values": {"host_band_gap_eV": 3.25, "stable_charges": [0, -2], "further_charges_may_be_stable": true, "transition_levels": [{"charges": "0/-2", "above_valence_band_eV": 0.91, "below_conduction_band_eV": 2.35}], "formation_energy_with_fermi_level_at_valence_band_top_eV": {"0": 2.3, "-2": 4.12}, "formation_energy_with_fermi_level_in_mid_gap_eV": 0.86, "growth_for_these_energies": {"favours_the_defect": "most", "chemical_potentials_from_elements_at_0_K_eV": {"O": -1.1}, "in_equilibrium_with": ["O₂ gas at 1000 K and 1 bar"]}, "opposite_growth": {"chemical_potentials_from_elements_at_0_K_eV": {"O": -2.15}, "in_equilibrium_with": ["elemental Bi", "solid Bi₄Nb₂O₁₁ (structure by analogy)"], "adds_to_formation_energy_eV": 1.05}}, "structure": {"cell": {"a": 6.668, "b": 7.623, "c": 16.656, "alpha": 103.24, "beta": 94.14, "gamma": 89.88}, "sites": [["Bi", "1a", 0, 0, 0], ["Bi", "1a", 0.0015, 0.4763, 0.9748], ["Bi", "1a", 0.1232, 0.5371, 0.6171], ["Bi", "1a", 0.1406, 0.034, 0.585], ["Bi", "1a", 0.2925, 0.9032, 0.7952], ["Bi", "1a", 0.3558, 0.3866, 0.7932], ["Bi", "1a", 0.4653, 0.7543, 0.0148], ["Bi", "1a", 0.4717, 0.2506, 0.0156], ["Bi", "1a", 0.6207, 0.8027, 0.6151], ["Bi", "1a", 0.6341, 0.2884, 0.5858], ["Bi", "1a", 0.6558, 0.0942, 0.1995], ["Bi", "1a", 0.7116, 0.5876, 0.1878], ["Bi", "1a", 0.9094, 0.7052, 0.4107], ["Bi", "1a", 0.9807, 0.2176, 0.4032], ["Nb", "1a", 0.1827, 0.8373, 0.1869], ["Nb", "1a", 0.1871, 0.3336, 0.1899], ["Nb", "1a", 0.4289, 0.4612, 0.4153], ["Nb", "1a", 0.4283, 0.9552, 0.409], ["Nb", "1a", 0.828, 0.6408, 0.7931], ["Nb", "1a", 0.832, 0.1337, 0.7889], ["O", "1a", 0.1171, 0.5028, 0.4337], ["O", "1a", 0.1224, 0.9274, 0.4429], ["O", "1a", 0.1278, 0.5774, 0.7581], ["O", "1a", 0.1327, 0.1736, 0.7752], ["O", "1a", 0.1322, 0.5953, 0.1989], ["O", "1a", 0.1592, 0.312, 0.0578], ["O", "1a", 0.1628, 0.7367, 0.0595], ["O", "1a", 0.2405, 0.0745, 0.1568], ["O", "1a", 0.2865, 0.8257, 0.6622], ["O", "1a", 0.3016, 0.9282, 0.2965], ["O", "1a", 0.3054, 0.9779, 0.9635], ["O", "1a", 0.3088, 0.3613, 0.2959], ["O", "1a", 0.3125, 0.4678, 0.9316], ["O", "1a", 0.3326, 0.3179, 0.644], ["O", "1a", 0.3511, 0.217, 0.4355], ["O", "1a", 0.4593, 0.9723, 0.5348], ["O", "1a", 0.4656, 0.6941, 0.39], ["O", "1a", 0.4696, 0.562, 0.5333], ["O", "1a", 0.4891, 0.3628, 0.1545], ["O", "1a", 0.4911, 0.7858, 0.1557], ["O", "1a", 0.5519, 0.0939, 0.8005], ["O", "1a", 0.5569, 0.6995, 0.7945], ["O", "1a", 0.6403, 0.0342, 0.0708], ["O", "1a", 0.6926, 1.0045, 0.3986], ["O", "1a", 0.6964, 0.3936, 0.3994], ["O", "1a", 0.7347, 0.5231, 0.0625], ["O", "1a", 0.7759, 0.1363, 0.6702], ["O", "1a", 0.7879, 0.5348, 0.6638], ["O", "1a", 0.8018, 0.4079, 0.8187], ["O", "1a", 0.8816, 0.7772, 0.5374], ["O", "1a", 0.8963, 0.8797, 0.7609], ["O", "1a", 0.9068, 0.1592, 0.9102], ["O", "1a", 0.9094, 0.8968, 0.1963], ["O", "1a", 0.9101, 0.2941, 0.2004], ["O", "1a", 0.9254, 0.7499, 0.9043], ["O", "1a", 0.9693, 0.2602, 0.5312]], "relaxed_in": "r²SCAN", "starting_structure": "a guess, made by putting other elements into another crystal's structure, and relaxing or resizing it with learned potentials"}, "ground_state": {"method": "r²SCAN", "program": "our DFT code", "energy_above_hull_meV_per_atom": 1, "magnetic_order": "none"}, "notes_on_the_results": {"notes": ["Aligned by the mean electrostatic potential, HSE06's valence-band top lies 0.46 eV below r²SCAN's, and its conduction-band bottom 0.32 eV above r²SCAN's, whose gap is 2.47 eV with the supercell's settings. These values leave out spin–orbit coupling, which hardly changes the ground state's gap. Unless it is said below, a deep level stays put while those edges move, so its depth changes by that edge's shift.", "The formation energies and levels are from single points in our DFT code with r²SCAN, at the same k-point, on the structures that VASP relaxed: the perfect cell's and the defect's at charges of +2, +1, 0, −1 and −2, and also as the trapped hole distorts it. The elements' energies are our DFT code's too, as the chemical potentials are. The structures, the spins, the orbitals that decide which states count and the relaxation that follows a capture are VASP's. So are r²SCAN's own gap and band edges above.", "The level (0/−2) takes more than one electron at once (negative U), and there the charge −1 lies 0.13 eV higher with its hole self-trapped (and its self-interaction taken out).", "At a charge of −2, it has 1 Nb at 2.11 Å, 2 Bi at 2.22 to 2.39 Å and 1 O at 2.41 Å, and one O atom has moved 1.0 Å away from it. At a charge of 0, it has 1 O at 1.48 Å, and one O atom has moved 0.7 Å away from it. At a charge of +2, it has 1 O at 1.45 Å.", "From its element at 0 K, whatever else that would form, it costs 1.10 eV less.", "The following capture's numbers are only for information, and aren't settled, since the energy of one of its two charges isn't. At a charge of +2 the defect can capture an electron from the conduction-band bottom, which frees 2.39 eV. The atoms then move, by 10.3 amu^½ Å in mass-weighted distance, and give 1.07 eV to phonons, so the emission peaks at 1.32 eV. Of that relaxation, 0.17 eV is the correction for the cell's size, mostly for the ions' polarisation beyond it. The motion and its forces are only those within the cell. By the forces that set off that motion, the phonons' mean energy is 55 meV, and so the Huang–Rhys factor is 19. That makes the band 0.57 eV wide at half its height in the cold, and 0.64 eV at 300 K. The two states' parabolas cross 0.41 eV up, which is the classical barrier to capture without light. Any error in HSE06's gap passes into these energies. This capture is at the level (+2/+1), 0.86 eV above the valence-band top and 2.39 eV below the conduction-band bottom. That isn't among the levels above, since the state at a charge of +1 misses being stable by 0.04 eV where it comes nearest. In that state, with one unpaired electron and 54% of the atoms' spin on two O, it has 1 O at 1.41 Å.", "At a charge of +2, but for the move of the valence-band top to HSE06's, holes are bound hardly more deeply than in the perfect crystal, if at all, and may lie on the host. So that charge isn't counted. Whether a charge more positive than 0 is stable isn't known, since that turns on an energy that this method can't give.", "These numbers aren't settled, and are only for information. With the Fermi level at the valence-band top, the formation energy came out at 0.67 eV at a charge of +2 and 1.53 eV at +1. Counted from the valence-band top, the runs put the level (+2/0) at 0.82 eV.", "With the Fermi level at the valence-band top, the formation energy is 3.34 eV at a charge of −1. By these runs that charge is never stable.", "O₂ is taken as no richer than at 1000 K and 1 bar, and all else is at 0 K. With the Fermi level less than 1.20 eV below the conduction-band bottom its energy is below zero, so it would form until it had pushed the Fermi level back.", "Each charge's spin was chosen in PBEsol, at a k-point that splits degenerate levels, so a higher one may be the true one. Only its likeliest places were calculated, so a lower one may have been missed. Only the nearest neighbours are listed, so longer bonds may be left out. In such a compound of Bi and Nb, HSE06's gap may be too wide as well as too narrow, and the levels' depths err with it. The edges' error also passes into the formation energies of charged states, and of those with a shallow or localised carrier.", "The remaining notes are on the crystal's structure and ground state.", "Without spin–orbit coupling, a wide gap in r²SCAN of an oxide of Bi is typically within about 10% of the measured edge of absorption."]}, "run_times": {"this_property": ["Our DFT code, r²SCAN single point (56 atoms, 12 k-points): 19 s on 16 vCPUs (AMD EPYC).", "Our DFT code, r²SCAN single point, 7 runs (1 k-point): from 45 s (113 atoms, charged cell) to 5.0 min (113 atoms, spin-polarised, charged cell) on 4 vCPUs (Intel Xeon), summing to 14 min.", "Our DFT code, HSE06 single point with band energies (56 atoms, 12 k-points, bands at 2 k-points): 11 min on 32 vCPUs (AMD EPYC).", "Our DFT code, r²SCAN single point with band energies (56 atoms, 32 k-points, bands at 4 k-points): 67 s on 16 vCPUs (Intel Xeon).", "Our DFT code, r²SCAN single point with band energies (56 atoms, 32 k-points, bands at 12 k-points): 8.0 min on 4 vCPUs (Intel Xeon).", "Our DFT code, r²SCAN DFPT Γ-point phonons, permittivity and Born charges with their ground state (56 atoms, 24 k-points, further k-points of its own for the field's response): 92 min on 16 vCPUs (AMD EPYC).", "pydefect, finite-size charge corrections, 25 runs: 2 to 10 s each on 4 vCPUs, summing to 90 s.", "Its runs, timed or not, include those on the perfect crystal, and any on an element, but not those behind its hull of competing phases."]}}